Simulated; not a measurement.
{"subject": "A step of wet etching: the Hf–O bond of Hf(OH)₃–OHf(OH)₃, attacked in water by HF, with 2 further water molecules", "context": "The cluster is a free molecule that stands for one site of HfO₂, with no lattice to hold it. A metal starts with at most four neighbours here, fewer than it has in many solids, and so may react far more easily than its film. Its levels include its uptake of water, which is taken to be fast, so they aren't like for like with a nonmetal's. It can take up only the case's own few waters, which it shares with any second metal, so it may still have too few. The etchant is met in dilute HF. Clusters and etchants are crossed systematically, so this needn't be a workable etch, and one step's rate isn't a film's etch rate.", "cluster_smiles": "[OH][Hf]([OH])([OH])[O:2][Hf:1]([OH])([OH])[OH]", "etchant_smiles": "[FH:3]", "numbered_atoms": "1 is the centre, 2 leaves it, and 3 or an atom like it attacks. Protons on N, O, S and halogens are free to move, so the names are of the starting forms.", "total_charge": 0, "method": {"search": "A learned potential (OrbMol-v2), with a correction for the solvent that we fitted to DFT, searched at random for the complexes, intermediates and saddles, with protons passing directly or by way of the other molecules. It kept only paths on which the named etchant breaks the named bond, though a water may bind the centre too, and which leave the cluster's other bonds whole. So an attack by another of the molecules, on another bond or on a capping group may be faster. It also left out structures with a further bridge to a metal, which can be much lower. Most of that search ran on a quicker network that we taught to copy the potential, which then refined the lowest. A second search tried more of the waters on each metal, and other ways of sharing them and their protons, at the minima and saddles of the likelier paths, and a third did so again at those that then seemed to decide the barrier. DFT converged those that seemed clearly lower, and ωB97M-V chose among them. B3LYP-D4 binds each of a metal's ligands about 10 kJ/mol more weakly than ωB97M-V. That, and its liking for H₃O⁺, were then allowed for in choosing those forms, the paths and the side wells. All structures are closed shells, so no path by way of radicals, or of the solid's own electrons and holes, was searched.", "structures_and_vibrations": "B3LYP-D4 in PySCF, in a C-PCM continuum of water with SMD's radii (but at least 2 Å for metals), then converged the lowest candidates, followed each saddle downhill to both its ends by relaxations in short steps, and gave the vibrations, by differences of its forces. Its basis is def2-SVP on H to F, and def2-TZVP on heavier atoms without the main groups' f functions, with diffuse functions on N, chalcogens and halogens. Every structure, vibration and energy here is from DFT or beyond. ", "energies": "Final energies are single points by PySCF, in the def2-TZVPD basis with density fitting, in SMD's continuum of water at 25 °C, with SMD18's radii for Br and I and at least 2 Å for each metal. Elements past Kr have def2's scalar-relativistic core potentials, and there is no other relativity, no spin–orbit coupling and no counterpoise correction. The second continuum is C-PCM, with 1.2 times the van der Waals radii (1.32 Å for H, and at least 2.4 Å for metals) and no surface tensions. The values in a vacuum are on the same structures. There most ions with two or more negative charges don't bind their last electrons, which only the basis holds in. CCSD(T) is a composite estimate of its basis limit in a vacuum, with ωB97M-V's solvation energy added: Hartree–Fock in quadruple zeta, MP2's correlation extrapolated from triple and quadruple zeta (both by PySCF), and Psi4's DLPNO-CCSD(T) less its local MP2 in triple zeta, with its normal cut-offs, but for a tight one on pairs and looser ones on triples. The bases are jun-cc-pV(n+d)Z for H, B to F and Al to Cl, cc-pwCVnZ for the d block, and aug-cc-pwCVnZ less its highest diffuse shell for the heavier p block, with core potentials from Cu on. The d block's outer cores and the heavier p block's d shells are correlated, and other cores are frozen. On 14 small reactions of ours, the local approximation was 0.014 eV (0.6% of their mean size) from canonical CCSD(T) on average, and at most 0.04 eV (3%), and bound every complex a little too weakly.", "charges_and_bond_orders": "Charges, Wiberg's bond orders (both in intrinsic atomic orbitals) and frontier levels are ωB97M-V's in SMD. Atoms are numbered by their lines in that point's own structure, and angles are in degrees.", "free_energies": "A free energy adds to each method's energy the zero-point and thermal terms of a rigid rotor and harmonic oscillator, with Grimme's free-rotor entropy for soft modes, at 1 mol/L. Each state is the lowest arrangement that was found for it, with no symmetry number or entropy of conformers, so values are for one bond. Changes of conformer and of hydrogen bonds, the moves of protons away from an intermediate's centre or within the reactants' and products' complexes, and a metal's uptake of water are all taken to be fast.", "barriers_and_rates": "The barrier is the largest rise in free energy along the path, from the separate reactants, their complex, or any intermediate that is reached before that rise's top. B3LYP-D4, with estimated thermal terms, judges which minima off the path are so reached. But where such a minimum seemed deep enough to raise the barrier, and its way in lay within about 30 kJ/mol of that top, ωB97M-V at 25 °C settles it for all methods. Every method's barrier is along the path that is lowest by ωB97M-V, which needn't be its own lowest. Rates are Eyring's, with no tunnelling or recrossing. The continuum is that of pure water at 25 °C at every temperature, which is a rough stand-in for a hot or concentrated bath, and its own entropy is counted in the energy. Bringing molecules together costs a gas's entropy here, so a barrier from the separate reactants probably grows too fast with temperature, by roughly 15 kJ/mol in 100 K, and these rates give no reliable activation energy."}, "known_errors": "These calculations missed their check against measurements, in every method. On 31 measured rates of molecules in water, ωB97M-V's barriers are 13 kJ/mol (17%) off on average, which is over a hundredfold in rate. It orders 49 of 53 clearly different pairs of molecules' rates rightly, but its differences are about as far off as the measured ones are large. Against 19 etch rates of Si, Ge and their compounds, each taken as one site's barrier, it's 27 kJ/mol (30%) off, and orders only 16 of 21 clear pairs rightly, so it doesn't predict selectivities. Its 22 activation energies are 30 kJ/mol (51%) too low on average. No molecule tested an oxidation, fluoride's attack on Si, or any bond of Si or Ge but Si–O, and nothing tested HfO₂, ZrO₂, a low-k film or any III–V compound but AlN. For metals, ωB97M-V's barriers are 15 kJ/mol (29%) too low on average for eight exchanges on dissolved Al and Ga. Against nine etch rates of metals' oxides they are 44 (54%) too low, and order only 8 of 14 clear pairs rightly. In our own tests, three new searches in place of the one, with an earlier and less thorough way of following them up, moved 102 barriers by 4 kJ/mol (6%) on average, 13 of them by over 10, and by at most 26. Converging and vibrating the structures again in a triple-zeta basis on every atom moved 21 smaller cases' barriers by 1.2 kJ/mol (1.4%) on average, and by at most 4. The forces leave out the grid's response. Adding it, on a finer grid, moved 34 structures' free energies by 0.3 kJ/mol on average (0.4% of a typical barrier), and by at most 3.", "separate_reactants": {"about": "The zero of every level is the cluster alone at 1 mol/L, and the etchant together with its waters at 1 mol/L, each in the continuum. Its metal has taken up no more water there, so the other levels include any that it then binds.", "cluster": {"centre": "Hf6", "centre's_charge": 1.86, "centre's_neighbours": [{"atoms": "Hf6–O5", "group": "O(Hf), which leaves", "length_ang": 1.968, "bond_order": 0.92, "charge": -0.86, "hydrogen_bonds_accepted": 0}, {"atoms": "Hf6–O7", "group": "OH", "length_ang": 1.984, "bond_order": 0.88, "charge": -0.87, "hydrogen_bonds_accepted": 0, "angle_from_the_leaving_atom": 113}, {"atoms": "Hf6–O8", "group": "OH", "length_ang": 2.009, "bond_order": 0.8, "charge": -0.87, "hydrogen_bonds_accepted": 1, "angle_from_the_leaving_atom": 103}, {"atoms": "Hf6–O9", "group": "OH", "length_ang": 1.998, "bond_order": 0.85, "charge": -0.88, "hydrogen_bonds_accepted": 0, "angle_from_the_leaving_atom": 109}], "highest_filled_eV": -10.87, "lowest_empty_eV": 0.514}, "etchant_with_its_waters": {"molecules": "HF + 2 H₂O", "highest_filled_eV": -11.916}}, "mechanism": "binding first: the metal takes a new group, beside its waters or in place of one, and the bond breaks afterwards", "lowest_path_found": [{"point": "the reactants' complex", "molecules": "Hf₂H₁₁O₉⁺ + F⁻", "free_energy_at_25_C_kJ_per_mol": {"ωB97M-V": -53.8, "PBE0-D3(BJ)": -46.9, "r²SCAN-D4": -59.9, "LC-ωPBE-D3(BJ)": -54.0, "ωB97M-V in C-PCM": -78.7}, "energy_without_thermal_terms_by_ωB97M-V_kJ_per_mol": -120.6, "centre": "Hf6", "centre's_charge": 1.82, "centre's_neighbours": [{"atoms": "Hf6–O5", "group": "O(Hf), which leaves", "length_ang": 1.964, "bond_order": 0.91, "charge": -0.86, "hydrogen_bonds_accepted": 0}, {"atoms": "Hf6–O7", "group": "OH", "length_ang": 2.002, "bond_order": 0.84, "charge": -0.88, "hydrogen_bonds_accepted": 0, "angle_from_the_leaving_atom": 128}, {"atoms": "Hf6–O8", "group": "OH", "length_ang": 1.994, "bond_order": 0.88, "charge": -0.86, "hydrogen_bonds_accepted": 0, "angle_from_the_leaving_atom": 121}, {"atoms": "Hf6–O9", "group": "OH₂", "length_ang": 2.225, "bond_order": 0.41, "charge": -0.71, "hydrogen_bonds_accepted": 0, "angle_from_the_leaving_atom": 83}, {"atoms": "Hf6–O11", "group": "OH₂", "length_ang": 2.182, "bond_order": 0.46, "charge": -0.72, "hydrogen_bonds_accepted": 0, "angle_from_the_leaving_atom": 86}]}, {"point": "saddle 1", "what": "Between the two ends of its descents, Hf6–F10 forms and H16 moves from F10 to O12.", "unstable_mode_per_cm": "68i", "that_mode_mostly_changes": ["Hf6–F10"], "free_energy_at_25_C_kJ_per_mol": {"ωB97M-V": -38.9, "PBE0-D3(BJ)": -23.5, "r²SCAN-D4": -39.3, "LC-ωPBE-D3(BJ)": -36.2, "ωB97M-V in C-PCM": -63.1}, "energy_without_thermal_terms_by_ωB97M-V_kJ_per_mol": -103.7, "centre": "Hf6", "centre's_charge": 1.82, "centre's_neighbours": [{"atoms": "Hf6–O5", "group": "OH(Hf), which leaves", "length_ang": 2.14, "bond_order": 0.52, "charge": -0.81, "hydrogen_bonds_accepted": 0}, {"atoms": "Hf6–O7", "group": "OH", "length_ang": 1.979, "bond_order": 0.91, "charge": -0.85, "hydrogen_bonds_accepted": 0, "angle_from_the_leaving_atom": 111}, {"atoms": "Hf6–O8", "group": "OH", "length_ang": 2.012, "bond_order": 0.82, "charge": -0.89, "hydrogen_bonds_accepted": 0, "angle_from_the_leaving_atom": 134}, {"atoms": "Hf6–O9", "group": "OH", "length_ang": 2.008, "bond_order": 0.84, "charge": -0.88, "hydrogen_bonds_accepted": 0, "angle_from_the_leaving_atom": 91}, {"atoms": "Hf6–F10", "group": "FH", "length_ang": 3.214, "bond_order": 0.05, "charge": -0.6, "hydrogen_bonds_accepted": 0, "angle_from_the_leaving_atom": 71}, {"atoms": "Hf6–O11", "group": "OH₂", "length_ang": 2.252, "bond_order": 0.37, "charge": -0.72, "hydrogen_bonds_accepted": 0, "angle_from_the_leaving_atom": 79}], "other_changing_bonds": [{"atoms": "F10–H16", "length_ang": 1.053, "bond_order": 0.49}, {"atoms": "O12–H16", "length_ang": 1.32, "bond_order": 0.32}]}, {"point": "intermediate 1", "what": "an intermediate with the bond whole, and a new group other than water on the metal", "molecules": "Hf₂H₁₁O₉F", "free_energy_at_25_C_kJ_per_mol": {"ωB97M-V": -125.3, "PBE0-D3(BJ)": -100.5, "r²SCAN-D4": -119.6, "LC-ωPBE-D3(BJ)": -121.4, "ωB97M-V in C-PCM": -161.6}, "energy_without_thermal_terms_by_ωB97M-V_kJ_per_mol": -198.9, "centre": "Hf6", "centre's_charge": 1.77, "centre's_neighbours": [{"atoms": "Hf6–O5", "group": "OH(Hf), which leaves", "length_ang": 2.154, "bond_order": 0.49, "charge": -0.82, "hydrogen_bonds_accepted": 0}, {"atoms": "Hf6–O7", "group": "OH₂", "length_ang": 2.272, "bond_order": 0.35, "charge": -0.73, "hydrogen_bonds_accepted": 0, "angle_from_the_leaving_atom": 81}, {"atoms": "Hf6–O8", "group": "OH", "length_ang": 2.001, "bond_order": 0.86, "charge": -0.86, "hydrogen_bonds_accepted": 0, "angle_from_the_leaving_atom": 96}, {"atoms": "Hf6–O9", "group": "OH", "length_ang": 2.0, "bond_order": 0.86, "charge": -0.86, "hydrogen_bonds_accepted": 0, "angle_from_the_leaving_atom": 96}, {"atoms": "Hf6–F10", "group": "F", "length_ang": 2.006, "bond_order": 0.65, "charge": -0.6, "hydrogen_bonds_accepted": 0, "angle_from_the_leaving_atom": 158}, {"atoms": "Hf6–O11", "group": "OH₂", "length_ang": 2.275, "bond_order": 0.35, "charge": -0.72, "hydrogen_bonds_accepted": 0, "angle_from_the_leaving_atom": 81}]}, {"point": "saddle 2", "what": "Between the two ends of its descents, Hf6–O5 breaks.", "unstable_mode_per_cm": "112i", "that_mode_mostly_changes": ["O5–Hf6"], "free_energy_at_25_C_kJ_per_mol": {"ωB97M-V": -71.6, "PBE0-D3(BJ)": -56.2, "r²SCAN-D4": -72.6, "LC-ωPBE-D3(BJ)": -69.9, "ωB97M-V in C-PCM": -82.0}, "energy_without_thermal_terms_by_ωB97M-V_kJ_per_mol": -138.4, "centre": "Hf6", "centre's_charge": 1.84, "centre's_neighbours": [{"atoms": "Hf6–O5", "group": "OH(Hf), which leaves", "length_ang": 3.401, "bond_order": 0.04, "charge": -0.88, "hydrogen_bonds_accepted": 0}, {"atoms": "Hf6–O7", "group": "OH", "length_ang": 1.986, "bond_order": 0.9, "charge": -0.85, "hydrogen_bonds_accepted": 0, "angle_from_the_leaving_atom": 176}, {"atoms": "Hf6–O8", "group": "OH", "length_ang": 1.999, "bond_order": 0.84, "charge": -0.87, "hydrogen_bonds_accepted": 0, "angle_from_the_leaving_atom": 66}, {"atoms": "Hf6–O9", "group": "OH", "length_ang": 2.062, "bond_order": 0.67, "charge": -0.86, "hydrogen_bonds_accepted": 1, "angle_from_the_leaving_atom": 71}, {"atoms": "Hf6–F10", "group": "F", "length_ang": 1.995, "bond_order": 0.68, "charge": -0.59, "hydrogen_bonds_accepted": 0, "angle_from_the_leaving_atom": 78}, {"atoms": "Hf6–O11", "group": "OH₂", "length_ang": 2.248, "bond_order": 0.37, "charge": -0.73, "hydrogen_bonds_accepted": 0, "angle_from_the_leaving_atom": 91}]}, {"point": "the products' complex", "molecules": "HfH₆O₅ + HfH₅O₄F", "free_energy_at_25_C_kJ_per_mol": {"ωB97M-V": -73.9, "PBE0-D3(BJ)": -61.9, "r²SCAN-D4": -75.3, "LC-ωPBE-D3(BJ)": -72.6, "ωB97M-V in C-PCM": -92.8}, "energy_without_thermal_terms_by_ωB97M-V_kJ_per_mol": -143.3, "centre": "Hf6", "centre's_charge": 1.86, "centre's_neighbours": [{"atoms": "Hf6–O5", "group": "OH(Hf), which leaves", "length_ang": 3.917, "bond_order": 0, "charge": -0.86, "hydrogen_bonds_accepted": 1}, {"atoms": "Hf6–O7", "group": "OH", "length_ang": 2.047, "bond_order": 0.7, "charge": -0.86, "hydrogen_bonds_accepted": 1}, {"atoms": "Hf6–O8", "group": "OH", "length_ang": 2.014, "bond_order": 0.83, "charge": -0.89, "hydrogen_bonds_accepted": 0}, {"atoms": "Hf6–O9", "group": "OH", "length_ang": 1.984, "bond_order": 0.87, "charge": -0.89, "hydrogen_bonds_accepted": 0}, {"atoms": "Hf6–F10", "group": "F", "length_ang": 1.995, "bond_order": 0.68, "charge": -0.58, "hydrogen_bonds_accepted": 0}, {"atoms": "Hf6–O11", "group": "OH₂", "length_ang": 2.239, "bond_order": 0.38, "charge": -0.72, "hydrogen_bonds_accepted": 0}]}], "barrier": {"at_25_C_kJ_per_mol": {"ωB97M-V": 53.6, "PBE0-D3(BJ)": 44.3, "r²SCAN-D4": 47.0, "LC-ωPBE-D3(BJ)": 51.4, "ωB97M-V in C-PCM": 79.6}, "range_over_the_methods_kJ_per_mol": 35.3, "that_range_as_percent_of_ωB97M-V's_barrier": 66, "by_ωB97M-V_it_runs": "from intermediate 1 to saddle 2", "its_parts_by_ωB97M-V_kJ_per_mol": {"energy_in_a_vacuum": 82.6, "the_continuum": -22.1, "zero_point_energy": -6.3, "thermal_enthalpy": -0.3, "minus_T_times_entropy": -0.3}, "the_same_rise_by_the_structures'_B3LYP-D4_kJ_per_mol": 44.2}, "rates": [{"celsius": 25, "barrier_by_ωB97M-V_kJ_per_mol": 53.6, "log10_of_the_rate_per_second_with_1_mol_per_L_of_etchant": {"ωB97M-V": 3.4, "PBE0-D3(BJ)": 5.0, "r²SCAN-D4": 4.6, "LC-ωPBE-D3(BJ)": 3.8, "ωB97M-V in C-PCM": -1.2}}, {"celsius": 80, "barrier_by_ωB97M-V_kJ_per_mol": 53.9, "log10_of_the_rate_per_second_with_1_mol_per_L_of_etchant": {"ωB97M-V": 4.9, "PBE0-D3(BJ)": 6.3, "r²SCAN-D4": 5.9, "LC-ωPBE-D3(BJ)": 5.2, "ωB97M-V in C-PCM": 1.1}}], "another_path": {"mechanism": "binding first: the metal takes a new group, beside its waters or in place of one, and the bond breaks afterwards", "points": ["the reactants' complex", {"point": "saddle 3", "what": "Between the two ends of its descents, Hf6–F10 forms.", "unstable_mode_per_cm": "82i", "that_mode_mostly_changes": ["Hf6–F10"], "free_energy_at_25_C_kJ_per_mol": {"ωB97M-V": -30.8, "PBE0-D3(BJ)": -14.9, "r²SCAN-D4": -32.7, "LC-ωPBE-D3(BJ)": -25.8, "ωB97M-V in C-PCM": -53.8}, "energy_without_thermal_terms_by_ωB97M-V_kJ_per_mol": -106.2, "centre": "Hf6", "centre's_charge": 1.79, "centre's_neighbours": [{"atoms": "Hf6–O5", "group": "O(Hf), which leaves", "length_ang": 1.969, "bond_order": 0.94, "charge": -0.86, "hydrogen_bonds_accepted": 0}, {"atoms": "Hf6–O7", "group": "OH₂", "length_ang": 2.261, "bond_order": 0.35, "charge": -0.74, "hydrogen_bonds_accepted": 0, "angle_from_the_leaving_atom": 136}, {"atoms": "Hf6–O8", "group": "OH", "length_ang": 1.982, "bond_order": 0.91, "charge": -0.85, "hydrogen_bonds_accepted": 0, "angle_from_the_leaving_atom": 108}, {"atoms": "Hf6–O9", "group": "OH", "length_ang": 1.989, "bond_order": 0.89, "charge": -0.85, "hydrogen_bonds_accepted": 0, "angle_from_the_leaving_atom": 99}, {"atoms": "Hf6–F10", "group": "F", "length_ang": 2.991, "bond_order": 0.09, "charge": -0.7, "hydrogen_bonds_accepted": 2, "angle_from_the_leaving_atom": 83}, {"atoms": "Hf6–O11", "group": "OH₂", "length_ang": 2.278, "bond_order": 0.35, "charge": -0.71, "hydrogen_bonds_accepted": 0, "angle_from_the_leaving_atom": 85}]}, {"point": "intermediate 2", "what": "an intermediate with the bond whole, and a new group other than water on the metal", "molecules": "Hf₂H₁₁O₉F", "free_energy_at_25_C_kJ_per_mol": {"ωB97M-V": -114.6, "PBE0-D3(BJ)": -90.8, "r²SCAN-D4": -111.3, "LC-ωPBE-D3(BJ)": -107.0, "ωB97M-V in C-PCM": -144.2}, "energy_without_thermal_terms_by_ωB97M-V_kJ_per_mol": -191.4, "centre": "Hf6", "centre's_charge": 1.73, "centre's_neighbours": [{"atoms": "Hf6–O5", "group": "O(Hf), which leaves", "length_ang": 1.994, "bond_order": 0.87, "charge": -0.85, "hydrogen_bonds_accepted": 0}, {"atoms": "Hf6–O7", "group": "OH₂", "length_ang": 2.334, "bond_order": 0.3, "charge": -0.73, "hydrogen_bonds_accepted": 0, "angle_from_the_leaving_atom": 87}, {"atoms": "Hf6–O8", "group": "OH", "length_ang": 2.016, "bond_order": 0.83, "charge": -0.88, "hydrogen_bonds_accepted": 0, "angle_from_the_leaving_atom": 101}, {"atoms": "Hf6–O9", "group": "OH", "length_ang": 2.066, "bond_order": 0.67, "charge": -0.86, "hydrogen_bonds_accepted": 1, "angle_from_the_leaving_atom": 94}, {"atoms": "Hf6–F10", "group": "F", "length_ang": 2.016, "bond_order": 0.63, "charge": -0.61, "hydrogen_bonds_accepted": 0, "angle_from_the_leaving_atom": 102}, {"atoms": "Hf6–O11", "group": "OH₂", "length_ang": 2.337, "bond_order": 0.29, "charge": -0.7, "hydrogen_bonds_accepted": 0, "angle_from_the_leaving_atom": 167}]}, {"point": "saddle 4", "what": "Between the two ends of its descents, H23 moves from O12 to O5.", "unstable_mode_per_cm": "1314i", "that_mode_mostly_changes": ["O5–H23", "O12–H23"], "free_energy_at_25_C_kJ_per_mol": {"ωB97M-V": -65.7, "PBE0-D3(BJ)": -48.9, "r²SCAN-D4": -69.1, "LC-ωPBE-D3(BJ)": -63.8, "ωB97M-V in C-PCM": -100.6}, "energy_without_thermal_terms_by_ωB97M-V_kJ_per_mol": -128.9, "centre": "Hf6", "centre's_charge": 1.74, "centre's_neighbours": [{"atoms": "Hf6–O5", "group": "O(Hf), which leaves", "length_ang": 2.05, "bond_order": 0.69, "charge": -0.88, "hydrogen_bonds_accepted": 1}, {"atoms": "Hf6–O7", "group": "OH₂", "length_ang": 2.32, "bond_order": 0.31, "charge": -0.72, "hydrogen_bonds_accepted": 0, "angle_from_the_leaving_atom": 85}, {"atoms": "Hf6–O8", "group": "OH", "length_ang": 2.01, "bond_order": 0.84, "charge": -0.87, "hydrogen_bonds_accepted": 0, "angle_from_the_leaving_atom": 97}, {"atoms": "Hf6–O9", "group": "OH", "length_ang": 2.021, "bond_order": 0.81, "charge": -0.89, "hydrogen_bonds_accepted": 0, "angle_from_the_leaving_atom": 99}, {"atoms": "Hf6–F10", "group": "F", "length_ang": 2.025, "bond_order": 0.61, "charge": -0.62, "hydrogen_bonds_accepted": 0, "angle_from_the_leaving_atom": 157}, {"atoms": "Hf6–O11", "group": "OH₂", "length_ang": 2.297, "bond_order": 0.33, "charge": -0.72, "hydrogen_bonds_accepted": 0, "angle_from_the_leaving_atom": 82}], "other_changing_bonds": [{"atoms": "O5–H23", "length_ang": 1.219, "bond_order": 0.39}, {"atoms": "O12–H23", "length_ang": 1.218, "bond_order": 0.41}], "other_imaginary_modes_counted_as_real_per_cm": ["17i"]}, "intermediate 1", "saddle 2", "the products' complex"], "barrier_at_25_C_kJ_per_mol": {"ωB97M-V": 53.6, "PBE0-D3(BJ)": 44.3, "r²SCAN-D4": 47.0, "LC-ωPBE-D3(BJ)": 51.4, "ωB97M-V in C-PCM": 79.6}}, "net_reaction": {"about": "That bond's reaction with the neutral reagent, between separate molecules in the continuum with no explicit water, each at 1 mol/L but for water, which is pure. Against eight measured equilibria, ωB97M-V's net reactions are 28 kJ/mol (109%) too favourable for the four in which HF replaces a borate's OH, and 6 (47%) off on average for the rest. Against the NBS tables (Wagman et al., J. Phys. Chem. Ref. Data 11, Suppl. 2, 1982), ωB97M-V in SMD hydrates a lone HF 14 kJ/mol (43%) too weakly, and a water 4 kJ/mol (16%) too strongly, which by itself makes the side with HF too high.", "smiles": "F + [OH][Hf]([OH])([OH])[O][Hf]([OH])([OH])[OH] >> [OH][Hf]([OH])([OH])[F] + [OH][Hf]([OH])([OH])[OH]", "free_energy_at_25_C_kJ_per_mol": {"ωB97M-V": -49.7, "PBE0-D3(BJ)": -47.3, "r²SCAN-D4": -50.1, "LC-ωPBE-D3(BJ)": -52.9, "CCSD(T)": -40.8, "ωB97M-V in C-PCM": -46.7}, "energy_without_thermal_terms_by_ωB97M-V_kJ_per_mol": -29.5}, "starts_in_the_search": 10427, "series": ["M(OH)₃–OM(OH)₃, in which what changes is the element M", "Hf(OH)₃ bound to a metal through O, in which what changes is the group that leaves", "Hf(OH)₃–OHf(OH)₃ with each etchant"], "structures_ang": {"the separate cluster": ["O -1.800 1.002 2.934", "Hf -0.548 -0.175 1.911", "O -1.511 -1.560 0.855", "O 0.728 -0.978 3.224", "O 0.408 0.819 0.498", "Hf 0.603 0.547 -1.441", "O 2.437 0.015 -1.981", "O -0.698 -0.933 -1.832", "O 0.066 2.229 -2.377", "H -2.575 1.449 2.565", "H -1.360 -1.530 -0.115", "H 1.362 -1.684 3.034", "H 3.184 -0.222 -1.414", "H -0.691 -1.492 -2.621", "H 0.396 2.512 -3.241"], "the reactants' complex": ["O -0.442 2.579 -0.902", "Hf -1.600 0.636 -0.865", "O -2.303 -1.285 -0.482", "O -2.287 0.888 -2.729", "O 0.232 -0.094 -0.581", "Hf 1.383 -1.206 0.557", "O 1.372 -1.330 2.555", "O 2.682 -2.496 -0.234", "O -0.343 -2.608 0.466", "F 1.871 2.693 0.006", "O 2.732 0.509 0.578", "O -2.857 1.535 0.422", "H 0.509 2.643 -0.523", "H -1.211 -2.165 0.130", "H -1.826 0.618 -3.536", "H -0.890 3.422 -0.733", "H 2.826 -2.645 -1.180", "H -0.558 -3.183 1.216", "H 0.773 -0.869 3.158", "H -3.217 -1.467 -0.226", "H 2.376 1.477 0.340", "H 3.454 0.584 1.221", "H -2.676 1.765 1.344"], "saddle 1": ["O -2.671 1.299 2.387", "Hf -1.357 1.168 0.939", "O 0.309 1.214 2.137", "O -1.789 2.877 -0.023", "O 0.107 0.815 -0.671", "Hf 1.641 -0.588 -1.177", "O 3.306 0.354 -1.688", "O 1.980 -2.523 -0.746", "O 0.873 -0.837 -3.016", "F -1.213 -2.045 -1.422", "O 1.941 -0.432 1.050", "O -2.161 -0.617 0.219", "H -3.331 1.283 3.085", "H -0.174 1.290 -1.470", "H -2.534 3.430 0.251", "H -1.649 -1.419 -0.696", "H 1.883 -3.196 -1.434", "H -0.007 -1.245 -3.056", "H 4.207 0.024 -1.560", "H 0.206 1.191 3.100", "H 1.349 0.207 1.579", "H 2.024 -1.251 1.562", "H -2.940 -0.998 0.649"], "intermediate 1": ["O -3.405 -0.001 0.513", "Hf -1.748 0.982 -0.095", "O -0.488 1.846 1.282", "O -2.704 2.641 -0.551", "O -0.595 -0.830 0.395", "Hf 1.460 -1.467 0.299", "O 1.767 0.604 1.180", "O 1.506 -2.284 2.124", "O 1.097 -3.185 -0.659", "F 3.435 -1.329 -0.029", "O 1.363 -0.333 -1.672", "O -1.001 0.651 -1.983", "H -3.383 -0.906 0.855", "H -0.487 2.809 1.376", "H -3.123 3.469 -0.798", "H 0.926 1.175 1.252", "H 1.677 -1.864 2.978", "H 1.010 -3.352 -1.607", "H 2.468 1.170 0.823", "H -1.158 -1.547 0.726", "H 2.048 0.326 -1.864", "H 0.466 0.096 -1.883", "H -1.132 1.329 -2.662"], "saddle 2": ["O 0.787 1.951 0.403", "Hf -1.371 1.354 0.789", "O -3.232 0.718 1.160", "O -1.650 3.219 1.477", "O -1.297 1.042 -1.196", "Hf 1.007 -1.452 -1.385", "O 2.309 -2.933 -1.624", "O -0.817 -2.087 -0.868", "O 1.985 0.357 -1.238", "F 0.573 -1.143 -3.306", "O 1.343 -1.384 0.838", "O -0.478 -0.026 2.035", "H 1.365 2.165 1.151", "H -3.650 -0.148 1.069", "H -1.149 3.989 1.173", "H 1.312 1.352 -0.231", "H -1.734 0.272 -1.587", "H 2.204 0.822 -2.060", "H 2.101 -3.868 -1.479", "H -1.393 -1.700 -0.194", "H 2.205 -1.053 1.134", "H -1.051 -0.584 2.580", "H 0.633 -0.863 1.361"], "the products' complex": ["O -0.750 3.610 0.915", "Hf -1.084 1.639 1.017", "O -1.471 -0.601 1.152", "O -2.415 1.761 2.511", "O -1.546 1.362 -0.932", "Hf 1.053 -1.465 -1.705", "O -0.340 -2.304 -0.462", "O 2.824 -2.337 -2.105", "O 0.791 0.450 -2.153", "F 0.217 -2.268 -3.328", "O 1.982 -0.786 0.216", "O 0.833 1.104 1.522", "H -0.269 4.125 0.255", "H -1.478 -1.000 2.036", "H -3.032 1.057 2.755", "H -1.038 -1.273 0.529", "H 3.652 -2.051 -1.693", "H -0.024 0.872 -1.788", "H -0.992 -2.927 -0.817", "H -2.203 0.712 -1.221", "H 1.534 -0.040 0.755", "H 2.288 -1.456 0.848", "H 1.468 1.816 1.694"], "saddle 3": ["O 0.652 -2.078 -2.921", "Hf -0.527 -0.756 -1.966", "O -1.939 0.770 -1.010", "O -1.413 -0.154 -3.687", "O 0.830 0.202 -0.855", "Hf 1.363 0.511 1.016", "O 0.302 1.123 2.917", "O 3.007 -0.536 1.372", "O 2.065 2.365 0.852", "F -1.377 1.691 1.237", "O -0.009 -1.242 1.496", "O -1.376 -2.057 -0.629", "H 1.385 -2.582 -2.540", "H -2.900 0.691 -1.109", "H -1.914 0.666 -3.791", "H 0.697 1.870 3.394", "H 3.920 -0.218 1.333", "H 1.929 3.055 0.190", "H -0.546 1.464 2.459", "H -1.747 1.138 -0.078", "H -0.586 -1.624 0.762", "H -0.512 -1.285 2.323", "H -1.303 -3.013 -0.766"], "intermediate 2": ["O -3.562 -1.618 0.377", "Hf -2.222 -0.160 -0.048", "O -3.343 0.695 -1.490", "O -1.737 1.560 0.962", "O -0.600 -0.571 -1.101", "Hf 1.352 -0.222 -0.892", "O 0.776 1.822 0.076", "O 2.121 -1.883 -1.738", "O 1.410 -0.900 1.058", "F 1.722 0.974 -2.473", "O 3.476 0.582 -0.341", "O -1.096 -1.113 1.766", "H -3.462 -2.311 1.045", "H -4.306 0.769 -1.533", "H -1.756 1.615 1.929", "H 0.846 2.607 -0.489", "H 2.377 -1.971 -2.665", "H 2.051 -0.659 1.740", "H -0.154 1.827 0.455", "H -0.098 -1.063 1.595", "H 3.797 1.390 -0.775", "H 3.702 0.675 0.599", "H -1.294 -2.045 1.943"], "saddle 4": ["O -3.799 -0.406 0.721", "Hf -1.855 -0.155 0.412", "O -1.831 0.233 -1.580", "O -1.300 1.523 1.360", "O 0.081 -0.967 0.238", "Hf 1.931 -0.280 -0.319", "O 1.276 1.710 0.676", "O 2.514 -1.928 -1.312", "O 2.928 -0.684 1.392", "F 3.287 0.978 -1.142", "O 0.726 0.528 -2.100", "O -1.452 -1.963 1.649", "H -4.435 -1.074 1.005", "H -2.549 0.689 -2.042", "H -1.871 2.263 1.609", "H 1.484 2.540 0.218", "H 3.301 -2.013 -1.867", "H 2.913 -0.107 2.167", "H 0.322 1.772 0.966", "H -1.906 -2.787 1.414", "H -0.275 0.487 -2.011", "H 0.950 1.399 -2.462", "H -0.438 -1.757 1.008"]}, "run_times": ["search by a learned potential (OrbMol-v2) plus a model of solvation, 6 runs (8 to 23 atoms): 65 to 1,766 s each on 16 vCPUs (AMD EPYC, Intel Xeon).", "convergence of saddles, with the descents to their ends, by B3LYP-D4 in C-PCM water, in PySCF, 5 runs (23 atoms): 820 to 1,179 s each on 8 vCPUs (AMD EPYC, Intel Xeon).", "relaxation of the lowest candidates by B3LYP-D4 in C-PCM water, in PySCF, 6 runs (15 to 23 atoms): 60 to 578 s each on 8 vCPUs (AMD EPYC, Intel Xeon).", "vibrations by B3LYP-D4 in C-PCM water, in PySCF, 10 runs (15 to 23 atoms): 311 to 1,604 s each on 16 vCPUs (AMD EPYC, Intel Xeon).", "def2-TZVPD single points in PySCF, in four functionals in SMD water, and in ωB97M-V also in C-PCM and a vacuum, 14 runs (2 to 23 atoms): 11 to 1,437 s each on 4 vCPUs (AMD EPYC, Intel Xeon).", "relaxation of the lowest candidates by B3LYP-D4 in C-PCM water, in PySCF, 4 runs (2 to 9 atoms): 12 to 189 s each on 4 vCPUs (AMD EPYC).", "vibrations by B3LYP-D4 in C-PCM water, in PySCF, 4 runs (2 to 9 atoms): 7 to 174 s each on 4 vCPUs (AMD EPYC).", "search by a learned potential (OrbMol-v2) plus a model of solvation, 3 runs (2 to 9 atoms): 11 to 290 s each on 4 vCPUs (AMD EPYC)."]}